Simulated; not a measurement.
{"formula": "CrAsSe4", "space_group": "C2/m", "property": "shifts of the vibrations at Γ with pressure", "method": {"name": "harmonic modes at Γ, from force constants by displacements in r²SCAN+rVV10, in cells with 2% less and more volume, with the shape and atoms relaxed, in the same magnetic order", "program": "The DFT code, with our own scripts for the modes and their slopes", "known_error": "In our only test on a metal, Sb, the slope was nearly twice the measured one, while in 14 insulators without moments, half of 62 measured slopes, all under 10 cm⁻¹ per GPa, were met within 0.4."}, "notes": ["A Grüneisen parameter is −d ln ν/d ln V, and a slope is that times the frequency over the bulk modulus, both at zero pressure and 0 K.", "In our tests, two codes' Grüneisen parameters differed by up to 0.15 for lines above 170 cm⁻¹, and mostly by up to 0.4 for those from 90 to 150, and none under 90 was compared. For a line near 90 cm⁻¹ that pressure softens fast, they were −5.9 and −4.4.", "In our tests on 20 non-magnetic metals in r²SCAN, 1.5 times the k-points along each axis changed the highest line's Grüneisen parameter by 3% or less in 18, and by 10 and 14% in the other two.", "The cell's angles change too, so the axes' changes needn't add up to the volume's.", "The k-points can move a metal's low modes far: in our tests a denser mesh raised one by half in one metal, and made a large imaginary one real in another.", "The remaining notes are on the crystal's structure and ground state.", "Without a U, r²SCAN+rVV10 can turn an insulating sulfide or selenide with moments into a metal, as r²SCAN did GaV₄S₈ in our tests, though most such metals had no gap in HSE06 either.", "r²SCAN+rVV10 can give a metal moments that are too large, or that the real one lacks, and can choose the wrong order."], "caution": "Some of these results are doubtful; see the notes after them.", "values": {"highest_mode_slope_cm-1_per_GPa": 1.5, "highest_mode_gruneisen_parameter": 0.12, "least_gruneisen_parameter_of_modes_from_50_cm-1": null, "modes": [{"frequency_cm-1": 83, "symmetry": "Au", "allowed_in": "infrared", "gruneisen_parameter": 0.3, "slope_cm-1_per_GPa": 1.1, "kinetic_energy_and_motion": "Se 49%, As 41%"}, {"frequency_cm-1": 88, "symmetry": "Bu", "allowed_in": "infrared", "gruneisen_parameter": 0.1, "slope_cm-1_per_GPa": 0.5, "kinetic_energy_and_motion": "Se 65%, As 20%, Cr 15%"}, {"frequency_cm-1": 134, "symmetry": "Au", "allowed_in": "infrared", "gruneisen_parameter": 0.9, "slope_cm-1_per_GPa": 5.4, "kinetic_energy_and_motion": "Se 58%, As 42%; stretches As–Se"}, {"frequency_cm-1": 135, "symmetry": "Bg", "allowed_in": "Raman", "gruneisen_parameter": 0.7, "slope_cm-1_per_GPa": 4.3, "kinetic_energy_and_motion": "Se 100%"}, {"frequency_cm-1": 140, "symmetry": "Bu", "allowed_in": "infrared", "gruneisen_parameter": -0.1, "slope_cm-1_per_GPa": -0.8, "kinetic_energy_and_motion": "Se 62%, As 31%"}, {"frequency_cm-1": 140, "symmetry": "Bg", "allowed_in": "Raman", "gruneisen_parameter": 0.8, "slope_cm-1_per_GPa": 4.9, "kinetic_energy_and_motion": "Se 100%"}, {"frequency_cm-1": 146, "symmetry": "Ag", "allowed_in": "Raman", "gruneisen_parameter": 0.0, "slope_cm-1_per_GPa": 0.2, "kinetic_energy_and_motion": "Se 100%"}, {"frequency_cm-1": 156, "symmetry": "Ag", "allowed_in": "Raman", "gruneisen_parameter": 0.4, "slope_cm-1_per_GPa": 3.0, "kinetic_energy_and_motion": "Se 100%"}, {"frequency_cm-1": 167, "symmetry": "Ag", "allowed_in": "Raman", "gruneisen_parameter": 0.2, "slope_cm-1_per_GPa": 1.6, "kinetic_energy_and_motion": "Se 100%"}, {"frequency_cm-1": 178, "symmetry": "Bu", "allowed_in": "infrared", "gruneisen_parameter": 0.68, "slope_cm-1_per_GPa": 5.2, "kinetic_energy_and_motion": "Se 56%, As 33%; stretches As–Se"}, {"frequency_cm-1": 183, "symmetry": "Bu", "allowed_in": "infrared", "gruneisen_parameter": 0.34, "slope_cm-1_per_GPa": 2.7, "kinetic_energy_and_motion": "As 44%, Se 35%, Cr 21%; stretches As–Se"}, {"frequency_cm-1": 187, "symmetry": "Ag", "allowed_in": "Raman", "gruneisen_parameter": 0.19, "slope_cm-1_per_GPa": 1.5, "kinetic_energy_and_motion": "Se 100%"}, {"frequency_cm-1": 219, "symmetry": "Au", "allowed_in": "infrared", "gruneisen_parameter": null, "slope_cm-1_per_GPa": null, "kinetic_energy_and_motion": "Cr 78%, Se 22%; stretches Cr–Se"}, {"frequency_cm-1": 270, "symmetry": "Bu", "allowed_in": "infrared", "gruneisen_parameter": 0.6, "slope_cm-1_per_GPa": 7.1, "kinetic_energy_and_motion": "Cr 68%, As 18%; stretches Cr–Se"}, {"frequency_cm-1": 283, "symmetry": "Bu", "allowed_in": "infrared", "gruneisen_parameter": 0.12, "slope_cm-1_per_GPa": 1.5, "kinetic_energy_and_motion": "Cr 54%, Se 26%, As 20%; stretches Cr–Se"}], "bulk_modulus_GPa": 23, "percent_change_of_axes_for_1_percent_of_volume": {"a": 0.87, "b": -0.17, "c": 0.01}}, "structure": {"cell": {"a": 13.144, "b": 3.542, "c": 6.365, "beta": 117.61}, "sites": [["Cr", "2a", 0, 0, 0], ["As", "2d", 0, 0.5, 0.5], ["Se", "4i", 0.1265, 0, 0.8033], ["Se", "4i", 0.3791, 0, 0.7179]], "relaxed_in": "r²SCAN+rVV10", "starting_structure": "a calculated one from the Alexandria database"}, "ground_state": {"method": "r²SCAN+rVV10", "program": "dft", "energy_above_hull_meV_per_atom": 56, "magnetic_order": "ferromagnetic", "kind_of_order_is_decided_in_this_method": false}, "notes_on_the_results": {"notes": ["The line at 219 cm⁻¹ moves too unevenly on the two sides to have a single slope. Squeezing and stretching give Grüneisen parameters of 2.14 and 1.21. Any other figure for such a line is the mean of the two sides', and counts as no value.", "If it's really a metal, free electrons largely hide the infrared lines.", "A separate calculation of its harmonic spectrum, by frozen waves, found no imaginary mode at its own wavevectors.", "The remaining notes are on the crystal's structure and ground state.", "The magnetic order is undecided, since the lowest states are too close to rank with confidence."]}, "run_times": {"this_property": ["r²SCAN+rVV10 relaxation in a fixed cell, 9 runs (6 atoms, 768 k-points, spin-polarised): from 18 s (2 steps) to 86 s (4 steps) on 16 vCPUs, summing to 5.8 min.", "r²SCAN+rVV10 finite-difference Γ-point phonons with their ground state, 3 runs (6 atoms, 768 k-points, spin-polarised): 6.7 to 22 min each on 16 vCPUs, summing to 41 min.", "Together these used 12 vCPU-hours."]}}